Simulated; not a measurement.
{"formula": "C8H10K4O13", "space_group": "C2", "property": "piezoelectric response", "method": {"name": "r²SCAN+rVV10, from the Berry phases and stresses of strained cells, the Born charges and the vibrations at Γ, at 0 K, with the response to a field in r²SCAN", "program": "dft", "known_error": "In our tests of r²SCAN on three crystals like wurtzite, d₃₃ was 2 to 20% from the measured one, and a soft crystal's coefficients, or those whose electrons' and atoms' parts largely cancel, can be much further off."}, "notes": ["The H nuclei's zero-point motion is left out, and can change the response greatly where a hydrogen bond is short or a group of atoms turns easily.", "The coefficients are the independent ones of one domain, in Voigt's notation, with x along a and y in the plane of a and b. e is for a held strain, and d for a free crystal. Both change sign in the inverted crystal.", "The remaining notes are on the crystal's structure and ground state.", "The gap in r²SCAN+rVV10 is typically 20 to 30% too narrow, by our tests."], "caution": "Some of these results are doubtful; see the notes after them.", "values": {"largest_longitudinal_e_C_per_m2": null, "largest_longitudinal_d_pC_per_N": null, "largest_shear_d_pC_per_N": null, "size_of_hydrostatic_d_pC_per_N": null, "largest_longitudinal_g_mV_m_per_N": null, "largest_thickness_coupling_k2_percent": null, "largest_shear_thickness_coupling_k2_percent": null, "largest_clamped_film_e31f_C_per_m2": null, "largest_harvesting_figure_GPa": null, "e_C_per_m2": null, "d_pC_per_N": null}, "structure": {"cell": {"a": 15.364, "b": 4.975, "c": 12.489, "beta": 127.84}, "sites": [["K", "4c", 0.1203, 0, 0.3873], ["K", "4c", 0.16, 0.4742, 0.1581], ["H", "4c", 0.0266, 0.9735, 0.9642], ["H", "4c", 0.0163, 0.4726, 0.599], ["H", "4c", 0.1123, 0.9523, 0.6303], ["H", "4c", 0.1424, 0.2594, 0.8114], ["H", "4c", 0.2048, 0.947, 0.0246], ["C", "4c", 0.0582, 0.5706, 0.8336], ["C", "4c", 0.0948, 0.5778, 0.669], ["C", "4c", 0.1417, 0.4799, 0.8114], ["C", "4c", 0.1687, 0.5019, 0.6299], ["O", "2a", 0, 0.0955, 0], ["O", "4c", 0.0379, 0.4811, 0.2478], ["O", "4c", 0.0762, 0.8583, 0.6625], ["O", "4c", 0.0896, 0.7352, 0.9283], ["O", "4c", 0.1816, 0.2556, 0.6205], ["O", "4c", 0.2108, 0.6902, 0.6089], ["O", "4c", 0.2485, 0.5857, 0.9072]], "relaxed_in": "r²SCAN+rVV10", "starting_structure": "a measured one from the Crystallography Open Database"}, "ground_state": {"method": "r²SCAN+rVV10", "program": "dft", "energy_above_hull_meV_per_atom": 124, "magnetic_order": "none"}, "notes_on_the_results": {"notes": ["The numbers that follow are only as calculated, and are too unsure to count as results. A small error in the forces would change the coefficients e by more than a quarter, mostly through the vibration at 30 cm⁻¹. That vibration's kinetic energy is 60% O, 20% K and 16% C.", "Piezoelectric stress coefficients, with x along a and y in the plane of a and b: e₁₄ = 0.10, e₁₆ = −0.16, e₂₁ = 0.16, e₂₂ = −0.13, e₂₃ = 0.16, e₂₅ = −0.08, e₃₄ = 0.17 and e₃₆ = −0.44 C/m². Strain coefficients, for a free crystal, as calculated but too unsure to count: d₁₄ = 6.8, d₁₆ = −40.5, d₂₁ = 2.3, d₂₂ = −6.7, d₂₃ = 6.5, d₂₅ = −3.8, d₃₄ = 8.2 and d₃₆ = −112 pC/N.", "Elastic constants, with the atoms free and no field: C₁₁ = 61.3, C₁₂ = 18.7, C₁₃ = 17.7, C₂₂ = 48.4, C₂₃ = 22.5, C₃₃ = 39.2, C₄₄ = 9.7, C₅₅ = 11.4, C₆₆ = 3.9, C₁₅ = −7.5, C₂₅ = 0.2, C₃₅ = −3.1 and C₄₆ = −0.8 GPa.", "The longitudinal e is largest in size along (x, y, z) = (−0.38, 0.53, 0.76), at +0.25 C/m². Of that, −0.07 comes from the electrons with the atoms held, and +0.32 from the atoms' shifts.", "The coupling k² of a plate's longitudinal thickness vibration is too unsure to count as a result, since a strain or a vibration is so soft that a small error in its stiffness would change it by more than a quarter. A shear thickness vibration's k² is too unsure to count as a result, since a small error in the forces would change it by more than a quarter.", "A clamped film's transverse coefficient e₃₁,f is too unsure to count as a result, since a small error in the forces would change it by more than a quarter.", "The strain coefficients d are too unsure to count one by one, since together they would change by more than a quarter with C₁₁, C₂₂, … C₆₆ each 1 GPa stiffer and the vibrations stiffer by their likely error. Most of that change comes from the vibrations, the lowest of which is at 30 cm⁻¹. So stiffened, the largest longitudinal d would be 6.7 pC/N, a plate's largest voltage coefficient g would be 151 mV m/N and the largest shear coefficient would be 27.9 pC/N. The hydrostatic coefficient, which is the polarisation that an equal pressure on all sides gives, is less sensitive, and is 2.1 pC/N in size. For a field along the polar axis, in whichever sense gives the larger result, the least of the three principal strain coefficients is −6.7 pC/N.", "Those oversensitive figures came out as follows: the longitudinal k² 3.2%, the shear k² 19.5%, e₃₁,f 0.66 C/m², e₃₁,f²/ε 6.8 GPa, the largest longitudinal d 29.3 pC/N, a plate's largest g 399.2 mV m/N and the largest shear coefficient 117.6 pC/N.", "The lowest vibration at Γ, at 30 cm⁻¹, is too near zero to tell whether the crystal would distort."]}, "run_times": {"this_property": ["r²SCAN+rVV10 finite-difference Γ-point phonons with their ground state (35 atoms, 30 k-points): 4.8 min on 16 vCPUs (AMD EPYC).", "r²SCAN DFPT permittivity and Born charges with their ground state (35 atoms, 30 k-points, further k-points of its own for the field's response): 11 s on 16 vCPUs (AMD EPYC).", "r²SCAN+rVV10 single point with Berry-phase polarisation, 9 runs (35 atoms, 5×5×5 k-mesh): 10 to 66 s each on 16 vCPUs, summing to 3.0 min.", "Together these used 2.1 vCPU-hours."]}}